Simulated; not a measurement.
{"formula": "Bi4Ge3O12", "space_group": "I-43d", "property": "relaxed structure and ground state", "method": {"name": "HSEsol", "program": "dft", "in_general": "The crystal is relaxed with density functional theory in a plane-wave PAW code, using HSEsol, a hybrid of PBEsol with a quarter of exact exchange at short range, with spin. DFT starts from a learned potential's guess (PET-MAD or PET-OMat) where that lies near the starting structure, and from the starting structure too where the guess goes far. A few collinear magnetic orders are tried wherever a moment survives, and the relaxation keeps the starting symmetry unless such an order lowers it. All this is at 0 K, for perfectly ordered crystals, without zero-point energy, spin–orbit coupling, a Hubbard U or long-range dispersion forces. Here r²SCAN relaxes each crystal first and searches its magnetic orders. HSEsol then relaxes it again on a coarser k-mesh, and its energy is corrected to the usual mesh by the change that r²SCAN shows between the two. In HSE06, where we tested it, that leaves an error of about 2 meV per atom in an insulator, and up to 20 in a metal. Where both functionals give a crystal no moments and a gap of over 0.15 eV, and r²SCAN shows that the coarser mesh displaces its structure, that is corrected in the same way.", "caveats": ["Spin–orbit coupling, which is left out, may narrow this gap. In our tests on 266 insulators with bismuth, pooled over methods from PBE and r²SCAN to hybrids and G₀W₀, it took 0.45 eV off the gap in the median, and up to 1.7.", "HSEsol keeps HSE06's screening length, which HSE06's authors chose partly by its agreement with 13 solids' measured band gaps, and this crystal may have been among them."]}, "structure": {"cell": {"a": 10.462}, "sites": [["Bi", "16c", 0.0871, 0.0871, 0.0871], ["Ge", "12a", 0.375, 0, 0.25], ["O", "48e", 0.038, 0.1238, 0.6804]], "relaxed_in": "HSEsol", "starting_structure": "a measured one from the Crystallography Open Database", "before_relaxation": {"space_group": "I-43d", "cell": {"a": 10.524}, "sites": [["Bi", "16c", 0.0875, 0.0875, 0.0875], ["Ge", "12a", 0.375, 0, 0.25], ["O", "48e", 0.0377, 0.1233, 0.6805]]}}, "values": {"volume_Å3_per_atom": 15.07, "density_g_per_cm3": 7.23, "formation_energy_eV_per_atom": -1.532, "band_gap_eV": 4.97, "least_direct_gap_eV": 5.0, "magnetic_order": "none"}, "measured": ["Measured at an unlisted temperature: a = 10.524 Å (Kristallografiya 35, 361, 1990; COD 1536787). The relaxed volume is 1.8% smaller. In the measured cell, the relaxed fractional coordinates put every atom within 0.01 Å of its measured place."], "notes_on_the_results": {"notes": ["Relaxed Bi₄Ge₃O₁₂: space group I-43d, 38 atoms in the primitive cell, 15.07 Å³ per atom, 7.23 g/cm³", "Neighbours: Bi has 6 O (3 at 2.15 and 3 at 2.59 Å) [BiO₃ trigonal pyramid]. Ge has 4 O at 1.74 Å [GeO₄ tetrahedron, angles 106 to 117°]. O has 1 Ge at 1.74 Å and 2 Bi at 2.15 and 2.59 Å. The shortest Bi–Ge distance is 3.58 Å and Bi–Bi 3.87 Å.", "Formation energy: −1.532 eV per atom, from rhombohedral Bi (space group R-3m), Ge (space group Fd-3m) and O₂ molecules.", "Magnetism: no moments.", "r²SCAN had relaxed the crystal to 15.42 Å³ per atom.", "Band gap (HSEsol): 4.97 eV, indirect, from H to a point near k = (0.73, 0.07, 0). At their nearest, the two edges' k-points lie 0.17 Å⁻¹ apart. The least direct gap is 5.00 eV, at a point near k = (0.8, 0, 0). Spin–orbit coupling, which is left out, may narrow this gap. In our tests on 266 insulators with bismuth, pooled over methods from PBE and r²SCAN to hybrids and G₀W₀, it took 0.45 eV off the gap in the median, and up to 1.7. On this structure r²SCAN's gap is 4.28 eV, and its least direct gap is 4.31 eV. Here k is in the reciprocal axes of the conventional cell."]}, "run_times": {"this_calculation": ["The learned potential PET-MAD, first guess at the structure, which DFT may not use (38 atoms): 11 s on 4 vCPUs (AMD EPYC).", "r²SCAN single point, 4 runs (38 atoms): from 17 s (2×2×2 k-mesh) to 1.7 min (3×3×3 k-mesh, spin-polarised) on 4 vCPUs (Intel Xeon), summing to 4.3 min.", "r²SCAN relaxation (38 atoms, 3×3×3 k-mesh, 6 steps): 32 s on 16 vCPUs (Intel Xeon).", "HSEsol relaxation (38 atoms, 2×2×2 k-mesh, 7 steps): 6.9 min on 16 vCPUs (Intel Xeon).", "r²SCAN single point with band energies, 2 runs (38 atoms, 3×3×3 k-mesh): 24 s (bands at 11 k-points) and 42 s (bands at 23 k-points) on 16 vCPUs (Intel Xeon).", "HSEsol single point with band energies (38 atoms, 2×2×2 k-mesh, bands at 2 k-points): 70 s on 16 vCPUs (AMD EPYC).", "Together these used 2.9 vCPU-hours."]}}